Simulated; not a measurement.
{"formula": "C12H16I3KMnO15", "space_group": "P1", "property": "magnetic ground state among collinear orders", "method": {"name": "r²SCAN+U+rVV10 (U = 1.7 eV on Mn)", "program": "dft", "known_error": "On oxides and halides with a U in our tests, it told rightly whether a magnet has a net moment or is an antiferromagnet in 158 of 184, missed measured ordered moments by 0.3 μB on average, and gave an order to 10 of 11 that really have none. Its competing phases and elements may have used one too. Put on one zero, their energies agreed within 0.13 meV per atom in nine of ten, but about one magnetic run in fifty ended in another state."}, "notes": ["The moments are spins alone, and a site's is that within a sphere whose radius is about 0.4 of its atom's shortest bond.", "The values with spin–orbit coupling rest on a further run, with no atom moved and the spins started along c. All the others leave it out.", "In our tests on oxides of divalent Mn or Ni, the gap in r²SCAN with a U was mostly too narrow, by up to 1.8 eV.", "With spin–orbit coupling a gap in r²SCAN+U+rVV10 is usually too narrow, so it needn't be nearer the real one than the gap without."], "caution": "Some of these results are doubtful; see the notes after them.", "values": {"magnetic_order": "ferromagnetic", "kind_of_order_is_decided_in_this_method": false, "net_moment_μB_per_formula_unit": 5.0, "magnetisation_T": 0.1, "site_moments_μB": {"Mn": 4.28}, "with_spin_orbit": {"sizes_of_spin_moments_μB": {"Mn": 4.28}, "net_spin_moment_μB_per_formula_unit": 5.0}, "without_it_on_the_same_k_points": {"sizes_of_spin_moments_μB": {"Mn": 4.28}, "net_spin_moment_μB_per_formula_unit": 5.0}}, "structure": {"cell": {"a": 5.752, "b": 9.037, "c": 10.891, "alpha": 92.43, "beta": 92.36, "gamma": 97.21}, "sites": [["K", "1a", -0.0027, 0.0049, -0.003], ["Mn", "1a", 0.6181, 0.0968, 0.7326], ["H", "1a", 0.0656, 0.0039, 0.6996], ["H", "1a", 0.0844, 0.6407, 0.9173], ["H", "1a", 0.1377, 0.6528, 0.7157], ["H", "1a", 0.1423, 0.0216, 0.2883], ["H", "1a", 0.1585, 0.2713, 0.3025], ["H", "1a", 0.2701, 0.3443, 0.0066], ["H", "1a", 0.3975, 0.3648, 0.8149], ["H", "1a", 0.4405, 0.4218, 0.1883], ["H", "1a", 0.4835, 0.9571, 0.9577], ["H", "1a", 0.5043, -0.0106, 0.3936], ["H", "1a", 0.523, 0.3284, 0.4207], ["H", "1a", 0.463, 0.1324, 0.9658], ["H", "1a", 0.7054, 0.4957, 0.9132], ["H", "1a", 0.8357, 0.0858, 0.5025], ["H", "1a", 0.8011, 0.491, 0.6389], ["H", "1a", 0.9078, 0.7943, 0.5909], ["C", "1a", 0.2671, 0.0739, 0.5169], ["C", "1a", 0.303, 0.2167, 0.2678], ["C", "1a", 0.4292, 0.3013, 0.1663], ["C", "1a", 0.4975, 0.0923, 0.4499], ["C", "1a", 0.5049, 0.223, 0.3657], ["C", "1a", 0.6127, 0.7616, 0.7022], ["C", "1a", 0.6755, 0.2579, 0.1806], ["C", "1a", 0.738, 0.4366, 0.8268], ["C", "1a", 0.7788, 0.5484, 0.7274], ["C", "1a", 0.8719, 0.8036, 0.6893], ["C", "1a", 0.9555, 0.3576, 0.8464], ["C", "1a", 0.9758, 0.6788, 0.7549], ["O", "1a", 0.0091, 0.7207, 0.8812], ["O", "1a", 0.0809, 0.0391, 0.4531], ["O", "1a", 0.1417, 0.4362, 0.8874], ["O", "1a", 0.2263, 0.0696, 0.2213], ["O", "1a", 0.2799, 0.0951, 0.6325], ["O", "1a", 0.3373, 0.2629, 0.0467], ["O", "1a", 0.4676, 0.8482, 0.7046], ["O", "1a", 0.484, 0.0465, 0.9104], ["O", "1a", 0.5437, 0.3293, 0.7896], ["O", "1a", 0.5605, 0.6168, 0.7147], ["O", "1a", 0.6896, 0.1159, 0.5377], ["O", "1a", 0.7177, 0.2216, 0.2966], ["O", "1a", 0.8155, 0.2512, 0.1017], ["O", "1a", 0.9282, 0.9493, 0.7392], ["O", "1a", 0.9373, 0.2208, 0.8185], ["I", "1a", 0.2183, 0.5984, 0.4385], ["I", "1a", 0.498, 0.7347, 0.0816], ["I", "1a", 0.8716, 0.6737, 0.2626]], "relaxed_in": "r²SCAN+U+rVV10 (U = 1.7 eV on Mn)", "starting_structure": "a measured one from the Crystallography Open Database"}, "ground_state": {"method": "r²SCAN+U+rVV10", "program": "dft", "energy_above_hull_meV_per_atom": 160}, "notes_on_the_results": {"notes": ["The lowest orders that were compared lie within 1 meV per magnetic atom of each other, so in this method the crystal would order only below about 10 K, if at all, unless other pairs of spins couple more strongly.", "The magnetic order is undecided, since the lowest states are too close to rank with confidence. One of them has opposed spins and no net moment, and the values are for another.", "This is the lowest state found from eight collinear starts. With the full k-points, and relaxed only where that promised a gain, the best other state, in which the share of Mn–Mn pairs that are opposed is none at 5.75 Å, all at 9.04 Å and all at 10.89 Å, lies within 0.1 meV per Mn of it."]}}